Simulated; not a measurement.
{"material": "amorphous Ga₀.₇Hf₀.₃O₁.₆₅ on GaN", "family": "amorphous insulators on GaN and silicon carbide", "design": {"channel": "GaN", "host": "Ga", "guest": "Hf", "share": 0.3, "nitrogen": 0}, "what": "one cell of amorphous Ga₀.₇Hf₀.₃O₁.₆₅", "formula": "Ga30Hf13O71", "method": "Quenched from the melt with the learned potential PET-MAD, which also gave the vibrations, and relaxed with its cell in r²SCAN (our DFT code). The gap with vibrations is from one snapshot, so its difference from the gap at rest is noisy. A gap is at Γ. It passes over one filled level for every 20 anions, and up to as many empty ones that are spread over fewer than ten atoms. The optical permittivity is from r²SCAN in VASP.", "check_against_measurements": {"summary": "Barriers for holes were compared with 18 photoemission values from three groups, mostly of simple oxides on GaN. A change of insulator within one group's values was 0.63 eV off, against 1.03 eV for predicting no change, but among the metal oxides alone it was hardly better than predicting no change. Barriers for electrons failed the same check (1.6 eV off, no better than no change), and oxynitrides, the interface's own dipole and the other properties are unchecked.", "properties": {"barrier for holes": {"bar": "missed, with an error in a change of 0.63 eV, where 0.5 was allowed and predicting no change gives 1.03", "least_change_taken_as_resolved": "0.65 eV"}}, "failed": {"barrier for electrons": "an error in a change of 1.63 eV, against a bar of 0.50 and 1.60 for predicting no change"}}, "known_limit": "Against 12 measured cases on GaN and SiC, ten of this method's conduction edges were within about 0.8 eV, as often high as low. MgO's was about 3 eV too low, and that of an oxide of Al and Ti 1.5 eV too high. So a change in the barrier for electrons between insulators was no better than predicting none.", "caveats": ["By our own rule, a cell is partly crystallised if its cations' strongest Bragg peak is over half a perfect crystal's. Glassy ones have 0.15 to 0.4 of it, and some lie between.", "The hybrid's gaps of these glasses can miss those of real films by about 2 eV either way. Silica's is 9.9 eV against a measured 8.9 (Afanas'ev and Stesmans, 2000), and MgO's barriers on GaN are 2.3 eV for holes and 0.1 for electrons, against a measured 1.2 and 2.8 (Supardan and colleagues, 2019)."], "quench_ps": 13.8, "partly_crystallised": false, "density_g_cm3": 6.228, "optical_permittivity_zz": 3.531, "gap_ev": {"r2scan": 3.356, "hse06": 4.467, "dielectric_dependent_pbe0": 5.536, "dielectric_dependent_pbe0_with_vibrations": 5.298}, "cations": {"Ga": {"anions_around": 4.4, "median_bond_angstrom": 1.887}, "Hf": {"anions_around": 6.308, "median_bond_angstrom": 2.115}}, "largest_force_left_ev_angstrom": 0.026, "structure_from_learned_potential": {"lattice_angstrom": [[11.396, 0.0, 0.0], [0.0, 11.396, 0.0], [0.0, 0.0, 11.396]], "sites_fractional": [["Hf", 0.2589, 0.2406, 0.4293], ["Ga", 0.5231, 0.1848, 0.4884], ["Ga", 0.7315, 0.049, 0.5374], ["Ga", 0.8416, 0.6558, 0.5205], ["Ga", 0.8283, 0.8741, 0.318], ["O", 0.3738, 0.0945, 0.4214], ["O", 0.685, 0.5556, 0.8715], ["O", 0.8476, 0.0675, 0.6621], ["Ga", 0.0977, 0.6984, 0.8791], ["O", 0.626, 0.3401, 0.0019], ["O", 0.4454, 0.8707, 0.3585], ["O", 0.5057, 0.5872, 0.7036], ["Ga", 0.1286, 0.0706, 0.6297], ["O", 0.3877, 0.5605, 0.4643], ["O", 0.8862, 0.4101, 0.9293], ["O", 0.0586, 0.411, 0.699], ["O", 0.0646, 0.7441, 0.0339], ["O", 0.158, 0.5476, 0.8981], ["O", 0.9039, 0.5044, 0.4931], ["Ga", 0.648, 0.5058, 0.6611], ["O", 0.5302, 0.0003, 0.1053], ["Ga", 0.3075, 0.8525, 0.8149], ["Ga", 0.6022, 0.7776, 0.3873], ["Ga", 0.2868, 0.4545, 0.9165], ["O", 0.8396, 0.02, 0.4007], ["O", 0.1236, 0.1349, 0.3699], ["Hf", 0.809, 0.3399, 0.5228], ["O", 0.9576, 0.7518, 0.5782], ["O", 0.9321, 0.0873, 0.9564], ["Ga", 0.5064, 0.4024, 0.0911], ["O", 0.6253, 0.7738, 0.8185], ["Hf", 0.5217, 0.4694, 0.3755], ["Ga", 0.6905, 0.2563, 0.258], ["O", 0.1889, 0.5769, 0.2715], ["O", 0.4239, 0.9215, 0.7146], ["O", 0.194, 0.2157, 0.5933], ["O", 0.5811, 0.3794, 0.7496], ["Hf", 0.1357, 0.757, 0.2347], ["O", 0.7874, 0.4046, 0.6882], ["Hf", 0.7962, 0.6917, 0.8319], ["O", 0.8197, 0.2847, 0.343], ["Ga", 0.6269, 0.8482, 0.6748], ["O", 0.7469, 0.8833, 0.5702], ["Ga", 0.2869, 0.9249, 0.0906], ["Ga", 0.2568, 0.4517, 0.1958], ["O", 0.729, 0.1684, 0.1282], ["O", 0.4562, 0.2424, 0.0973], ["O", 0.2631, 0.3019, 0.259], ["O", 0.5809, 0.1566, 0.3245], ["Ga", 0.0516, 0.4716, 0.553], ["Ga", 0.4293, 0.6592, 0.5872], ["O", 0.6957, 0.9948, 0.9681], ["O", 0.16, 0.7973, 0.394], ["O", 0.6468, 0.4695, 0.4955], ["O", 0.6547, 0.883, 0.2662], ["O", 0.102, 0.3155, 0.8917], ["Ga", 0.0748, 0.1631, 0.9336], ["Hf", 0.5952, 0.1558, 0.0016], ["O", 0.8352, 0.9264, 0.1444], ["O", 0.5621, 0.0158, 0.5149], ["O", 0.8562, 0.8644, 0.7968], ["O", 0.9592, 0.6249, 0.8303], ["O", 0.1713, 0.4052, 0.4558], ["O", 0.1383, 0.6126, 0.5482], ["O", 0.4408, 0.4961, 0.9623], ["Hf", 0.1365, 0.8004, 0.5706], ["O", 0.3167, 0.7671, 0.5772], ["O", 0.0313, 0.9546, 0.5822], ["Ga", 0.863, 0.0844, 0.1047], ["Ga", 0.4945, 0.0626, 0.7464], ["Ga", 0.1247, 0.0764, 0.2183], ["O", 0.9544, 0.7719, 0.2484], ["O", 0.7669, 0.7361, 0.3969], ["O", 0.2552, 0.3782, 0.0548], ["O", 0.4721, 0.1658, 0.8683], ["O", 0.3119, 0.7713, 0.1609], ["O", 0.6028, 0.393, 0.236], ["Ga", 0.0171, 0.4586, 0.8552], ["Hf", 0.7996, 0.0428, 0.826], ["Ga", 0.163, 0.2881, 0.7384], ["Hf", 0.3995, 0.9277, 0.524], ["O", 0.1375, 0.9236, 0.1687], ["O", 0.413, 0.5094, 0.1965], ["O", 0.9679, 0.1266, 0.2158], ["Hf", 0.7343, 0.375, 0.8637], ["O", 0.5417, 0.7272, 0.0571], ["O", 0.7204, 0.1947, 0.8677], ["O", 0.2992, 0.9509, 0.9388], ["O", 0.1623, 0.1461, 0.0692], ["O", 0.6411, 0.002, 0.7392], ["O", 0.1281, 0.1223, 0.7838], ["Ga", 0.8942, 0.8954, 0.6377], ["Ga", 0.939, 0.1604, 0.3767], ["Ga", 0.2309, 0.5559, 0.4314], ["Hf", 0.5166, 0.6428, 0.8836], ["O", 0.3228, 0.0558, 0.1912], ["O", 0.9505, 0.2432, 0.5175], ["O", 0.6843, 0.2097, 0.5339], ["O", 0.7474, 0.6444, 0.6553], ["O", 0.5421, 0.6488, 0.3094], ["O", 0.5419, 0.778, 0.5462], ["O", 0.4487, 0.1805, 0.6416], ["Ga", 0.4444, 0.6774, 0.1806], ["Ga", 0.4517, 0.2949, 0.7577], ["O", 0.435, 0.3236, 0.4389], ["O", 0.1562, 0.7996, 0.7662], ["Ga", 0.2991, 0.2206, 0.1156], ["Hf", 0.6567, 0.8686, 0.0827], ["Ga", 0.9214, 0.7917, 0.0873], ["Hf", 0.4806, 0.0226, 0.2759], ["O", 0.2392, 0.9651, 0.5793], ["O", 0.3643, 0.7109, 0.8592], ["O", 0.3081, 0.362, 0.7826], ["O", 0.7878, 0.7486, 0.0094]]}, "structure_after_r2scan": {"lattice_angstrom": [[11.557, 0.067, 0.026], [0.067, 11.25, -0.012], [0.026, -0.012, 11.378]], "sites_fractional": [["Hf", 0.2587, 0.2398, 0.4296], ["Ga", 0.5247, 0.1866, 0.4884], ["Ga", 0.7284, 0.0483, 0.5381], ["Ga", 0.8414, 0.6567, 0.5212], ["Ga", 0.8267, 0.8724, 0.3178], ["O", 0.3738, 0.0935, 0.4193], ["O", 0.6829, 0.5558, 0.8721], ["O", 0.8442, 0.0673, 0.6613], ["Ga", 0.0969, 0.7011, 0.8778], ["O", 0.626, 0.3413, 0.0032], ["O", 0.4482, 0.869, 0.3572], ["O", 0.5075, 0.59, 0.7032], ["Ga", 0.1289, 0.0723, 0.6294], ["O", 0.3865, 0.561, 0.4628], ["O", 0.8847, 0.4125, 0.925], ["O", 0.0595, 0.4108, 0.6996], ["O", 0.0624, 0.7459, 0.0331], ["O", 0.1583, 0.5493, 0.8969], ["O", 0.9054, 0.5038, 0.4951], ["Ga", 0.6467, 0.5055, 0.6609], ["O", 0.5334, 0.0005, 0.1057], ["Ga", 0.3058, 0.8554, 0.8137], ["Ga", 0.6032, 0.7768, 0.3872], ["Ga", 0.2881, 0.4587, 0.918], ["O", 0.8386, 0.0188, 0.4009], ["O", 0.1232, 0.1377, 0.3694], ["Hf", 0.8096, 0.3405, 0.5227], ["O", 0.9582, 0.752, 0.5747], ["O", 0.9316, 0.0866, 0.9557], ["Ga", 0.506, 0.4029, 0.0923], ["O", 0.6264, 0.7749, 0.8226], ["Hf", 0.5213, 0.469, 0.3761], ["Ga", 0.6913, 0.2565, 0.2577], ["O", 0.1885, 0.5768, 0.2721], ["O", 0.4186, 0.9252, 0.7131], ["O", 0.1963, 0.2174, 0.5949], ["O", 0.5809, 0.3793, 0.7511], ["Hf", 0.1343, 0.756, 0.2342], ["O", 0.7848, 0.4045, 0.688], ["Hf", 0.7967, 0.689, 0.8352], ["O", 0.8182, 0.2852, 0.343], ["Ga", 0.6333, 0.8403, 0.6738], ["O", 0.7486, 0.8813, 0.5682], ["Ga", 0.2862, 0.9238, 0.0917], ["Ga", 0.2587, 0.4509, 0.1969], ["O", 0.7302, 0.1686, 0.1268], ["O", 0.4562, 0.2422, 0.0964], ["O", 0.2661, 0.2999, 0.259], ["O", 0.5814, 0.1578, 0.3233], ["Ga", 0.0526, 0.4709, 0.553], ["Ga", 0.4292, 0.6598, 0.5867], ["O", 0.696, 0.9922, 0.9662], ["O", 0.1585, 0.7942, 0.3937], ["O", 0.6457, 0.4701, 0.4949], ["O", 0.6568, 0.8814, 0.2657], ["O", 0.1005, 0.3159, 0.8949], ["Ga", 0.074, 0.1613, 0.9346], ["Hf", 0.5956, 0.1555, 0.0018], ["O", 0.8338, 0.9253, 0.1433], ["O", 0.5615, 0.0165, 0.5123], ["O", 0.8539, 0.8612, 0.7943], ["O", 0.9603, 0.627, 0.8297], ["O", 0.1718, 0.406, 0.4544], ["O", 0.1394, 0.6121, 0.5521], ["O", 0.4404, 0.4976, 0.963], ["Hf", 0.1361, 0.8009, 0.5704], ["O", 0.3165, 0.7673, 0.5744], ["O", 0.0314, 0.9561, 0.5851], ["Ga", 0.8634, 0.084, 0.1045], ["Ga", 0.4977, 0.0613, 0.744], ["Ga", 0.1219, 0.0798, 0.218], ["O", 0.955, 0.771, 0.2493], ["O", 0.7661, 0.7327, 0.3957], ["O", 0.2573, 0.379, 0.0545], ["O", 0.4763, 0.1648, 0.8678], ["O", 0.3104, 0.7686, 0.16], ["O", 0.6017, 0.3929, 0.2365], ["Ga", 0.0172, 0.4594, 0.8559], ["Hf", 0.7991, 0.0412, 0.8263], ["Ga", 0.1653, 0.2888, 0.7421], ["Hf", 0.3984, 0.929, 0.5235], ["O", 0.1396, 0.9249, 0.1712], ["O", 0.4121, 0.5093, 0.1989], ["O", 0.966, 0.1251, 0.2167], ["Hf", 0.7337, 0.3751, 0.8642], ["O", 0.5409, 0.7271, 0.059], ["O", 0.72, 0.194, 0.8676], ["O", 0.2945, 0.9524, 0.9399], ["O", 0.1607, 0.1487, 0.0709], ["O", 0.6419, 0.9986, 0.7366], ["O", 0.1277, 0.1214, 0.7846], ["Ga", 0.8944, 0.8965, 0.6355], ["Ga", 0.9366, 0.1588, 0.3775], ["Ga", 0.2312, 0.5587, 0.4326], ["Hf", 0.5162, 0.6445, 0.8844], ["O", 0.3266, 0.0557, 0.1882], ["O", 0.9495, 0.2416, 0.5183], ["O", 0.6836, 0.2116, 0.5338], ["O", 0.7461, 0.6469, 0.6562], ["O", 0.5434, 0.6475, 0.3094], ["O", 0.5425, 0.7779, 0.547], ["O", 0.4505, 0.182, 0.641], ["Ga", 0.4441, 0.6785, 0.1835], ["Ga", 0.4527, 0.2958, 0.7595], ["O", 0.4346, 0.3239, 0.4393], ["O", 0.1571, 0.8021, 0.7656], ["Ga", 0.3006, 0.2181, 0.1144], ["Hf", 0.6571, 0.8669, 0.0821], ["Ga", 0.9202, 0.7883, 0.0887], ["Hf", 0.481, 0.024, 0.2759], ["O", 0.237, 0.9661, 0.5727], ["O", 0.3657, 0.7127, 0.8564], ["O", 0.3089, 0.361, 0.786], ["O", 0.7887, 0.7436, 0.0116]]}, "run_times": ["r²SCAN and HSE06 on the channel's crystal in our DFT code (4 atoms): 11 s on 16 vCPUs (Intel Xeon).", "melt, quench and vibrations of the glass with PET-MAD, 6 runs (114 atoms): 2,426 to 3,129 s each on 4 vCPUs (AMD EPYC).", "r²SCAN relaxation of the glass in our DFT code, 6 runs (114 atoms): 169 to 341 s each on 16 vCPUs (AMD EPYC, Intel Xeon).", "levels of the glass in our DFT code, once with HSE06 and twice with dielectric-dependent PBE0, 6 runs (114 atoms): 512 to 925 s each on 16 vCPUs (AMD EPYC, Intel Xeon).", "melt and quench of the insulator on the channel with PET-MAD, 10 runs (299 atoms): 1,456 to 3,195 s each on 16 vCPUs (AMD EPYC).", "r²SCAN relaxation of the stack in our DFT code, 10 runs (389 atoms): 411 to 1,164 s each on 16 vCPUs (AMD EPYC, Intel Xeon)."]}